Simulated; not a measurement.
{"formula": "La2PdZn4Al3", "space_group": "P-4m2", "property": "relaxed structure and formation energy", "method": {"name": "r²SCAN", "program": "dft", "known_error": "On alloys and other crystals with few anions or none in our tests, it missed measured formation enthalpies by 0.05 eV per atom and volumes by 1.5% on average. Its competing phases and elements may have used any of our builds. Put on one zero, their energies agreed within 0.13 meV per atom in nine of ten, but about one magnetic run in fifty ended in another state."}, "notes": ["A learned potential took the relaxation's first steps, and DFT finished it. No distortion of lower symmetry was looked for, except any that an order of spins or orbitals brings, so the crystal may be unstable against one.", "The hull is built from a list of measured and predicted phases of these elements, in the same method. Most of those were relaxed by a learned potential and then loosely by DFT, which in a few left the potential's cell as it was.", "In our tests the cohesive energies of 22 transition metals missed by 0.4 eV per atom on average, and a compound carries its elements' errors in proportion.", "The states at the Fermi level are averaged over about 0.1 eV.", "A label such as Zn1 counts that element's sites, in the structure's order.", "Our list of phases has no other structure of this formula, so none was compared."], "structure": {"cell": {"a": 4.373, "c": 10.372}, "sites": [["La", "2g", 0, 0.5, 0.2485], ["Pd", "1a", 0, 0, 0], ["Zn", "1c", 0.5, 0.5, 0.5], ["Zn", "1d", 0, 0, 0.5], ["Zn", "2g", 0, 0.5, 0.8732], ["Al", "1b", 0.5, 0.5, 0], ["Al", "2g", 0, 0.5, 0.6313]], "relaxed_in": "r²SCAN", "before_relaxation": {"source": "a calculated one from the Alexandria database", "space_group": "P-4m2", "cell": {"a": 4.387, "c": 10.465}, "sites": [["La", "2g", 0, 0.5, 0.2485], ["Pd", "1a", 0, 0, 0], ["Zn", "1c", 0.5, 0.5, 0.5], ["Zn", "1d", 0, 0, 0.5], ["Zn", "2g", 0, 0.5, 0.8705], ["Al", "1b", 0.5, 0.5, 0], ["Al", "2g", 0, 0.5, 0.6309]]}}, "values": {"formation_energy_eV_per_atom": -0.5, "energy_above_hull_meV_per_atom": 76, "cohesive_energy_eV_per_atom": 3.36, "band_gap_eV": 0.0, "states_at_fermi_level_per_eV_per_atom": 0.42, "unenhanced_sommerfeld_coefficient_mJ_per_K2_per_mol_of_atoms": 1.0, "density_g_per_cm3": 6.08, "volume_Å3_per_atom": 19.84, "magnetic_order": "none", "dimensions_of_bonding": 3, "is_polar": false, "nearest_neighbours_Å": {"Zn–Al": 2.51, "Pd–Zn": 2.55, "La–Al": 3.33}, "neighbours": {"La": "6 Al (4 at 3.33 and 2 at 3.38 Å), 8 Zn (4 at 3.34 and 4 at 3.40 Å) and 2 Pd at 3.38 Å", "Pd": "4 Zn at 2.55 Å, 4 Al at 3.09 Å and 4 La at 3.38 Å [distorted cuboctahedron]", "Zn1 and Zn2": "4 Al at 2.58 Å, 4 Zn at 3.09 Å and 4 La at 3.40 Å [distorted cuboctahedron]", "Zn3": "3 Al (1 at 2.51 and 2 at 2.55 Å), 2 Pd at 2.55 Å and 4 La at 3.34 Å", "Al1": "4 Zn at 2.55 Å, 4 Pd at 3.09 Å and 4 La at 3.38 Å [distorted cuboctahedron]", "Al2": "5 Zn (1 at 2.51 and 4 at 2.58 Å) and 4 La at 3.33 Å"}, "lowest_mixture_of_other_formulas": [{"formula": "LaZn2Al2", "space_group": "I4/mmm", "share_of_atoms": 0.375, "formation_energy_eV_per_atom": -0.507, "structure_is_from": "the Materials Project"}, {"formula": "LaPd2Al3", "space_group": "P6/mmm", "share_of_atoms": 0.3, "formation_energy_eV_per_atom": -0.877, "structure_is_from": "the Materials Project"}, {"formula": "LaZn4", "space_group": "Cmcm", "share_of_atoms": 0.25, "formation_energy_eV_per_atom": -0.372, "structure_is_from": "the Materials Project"}, {"formula": "LaZn2", "space_group": "Imma", "share_of_atoms": 0.075, "formation_energy_eV_per_atom": -0.4, "structure_is_from": "the Materials Project"}], "energy_above_that_mixture_meV_per_atom": 76}, "notes_on_the_results": {"notes": ["The formation energy is relative to double hcp La, fcc Pd (ferromagnetic in r²SCAN, unlike the real metal; the moments lower that metal by about 10 meV per Pd atom), hcp Zn and fcc Al.", "No lower state came from starting with parallel or opposed spins."]}, "run_times": {"relaxation_and_ground_state": ["The learned potential PET-MAD, first guess at the structure, which DFT may not use (10 atoms): 17 s on 4 vCPUs (AMD EPYC).", "r²SCAN single point, 8 runs (10 atoms): from 8 s (196 k-points, light settings) to 39 s (192 k-points, spin-polarised, light settings) on 4 vCPUs (AMD EPYC), summing to 2.8 min.", "r²SCAN single point, 4 runs (20 atoms, spin-polarised, light settings): from 17 s (98 k-points) to 29 s (96 k-points) on 16 vCPUs (AMD EPYC), summing to 86 s.", "r²SCAN relaxation (10 atoms, 196 k-points, 6 steps): 41 s on 4 vCPUs (AMD EPYC).", "r²SCAN single point with band energies (10 atoms, 256 k-points, bands at 115 k-points): 12 s on 16 vCPUs (AMD EPYC).", "Together these used 41 vCPU-minutes."]}}